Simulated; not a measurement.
{"material": "amorphous Si₀.₆Ca₀.₄O₁.₆ on monolayer MoS₂", "family": "amorphous insulators on monolayer channels", "design": {"channel": "MoS2", "host": "Si", "guest": "Ca", "share": 0.4, "nitrogen": 0}, "what": "one periodic stack of amorphous Si₀.₆Ca₀.₄O₁.₆ and monolayer MoS₂, with two interfaces", "formula": "Ca20Mo12H8O84S24Si30", "method": "A stack is periodic, with one perfect trigonal prismatic sheet of 12 formula units between the two faces of a film of the insulator. The film was melted and quenched alone by the learned potential PET-MAD, with every mass set to 25 u, and four hydrogens on each face, which extra anions balance (two H₂O in an oxide). Restraints kept it within 21 Å, the anions apart, and each hydrogen on an anion near its face. That potential, with D3's dispersion, laid the sheet on the film and set the stack's height. Then r²SCAN+rVV10 relaxed its atoms for up to about eight steps at Γ, and r²SCAN at one other k-point lined up the sheet and the film's middle by the potentials at their atoms. The insulator's edges are medians over 6 cells of the glass alone, which PET-MAD quenched and r²SCAN relaxed. They are from PBE0 with 1/ε∞ of exact exchange, in one snapshot of PET-MAD's zero-point and 300 K vibrations. The sheet is cut from the 2H crystal, as r²SCAN+rVV10 relaxes that. Its edges are the free sheet's in HSE06, each moved as spin–orbit coupling moves r²SCAN's. The code is our DFT code, but for the crystal, the spin–orbit shifts and the glass's ε∞, which are VASP's.", "check_against_measurements": {"summary": "This method failed its check, against 20 barriers for holes by photoemission on MoS₂ and WS₂ of one or more layers. A change of insulator was 1.31 eV off (root mean square), where 0.5 was allowed and predicting no change gives 1.28. The values were 1.0 eV off, and the worst, one each of TiO₂ and ZnO, 2.5 eV. Three changes of channel on silica were 0.95 eV off, against 0.57. Six conduction edges by internal photoemission were from 0.4 eV too low to 1.4 eV too high. These figures are from before hydrogen was tethered to the anions in the melt. The channel's gap, which the barrier for electrons subtracts, is unchecked, as are the density, the permittivity and the bonds.", "properties": {}}, "caveats": ["The barriers rest on the dipoles of the film's faces, which the potential and the assumed amount of hydrogen set, and the standard errors leave that out. The potential feels no long-range field, and nothing keeps a film unpolarised. So a stack's barriers are for the film's middle, between faces whose own can differ by 2 eV. An insulator that is grown on a sheet may meet it quite differently, and its screening of the sheet's gap isn't included.", "A stack has a gap if r²SCAN gives it over 0.3 eV at its one k-point. The others are averaged in, and the mean is unsound if they are the majority.", "By our own rule, a cell is partly crystallised if its cations' strongest Bragg peak is over half a perfect crystal's. Glassy ones have 0.15 to 0.4 of it, and some lie between.", "The hybrid's gaps of these glasses can miss those of real films by about 2 eV either way. Silica's is 9.9 eV against a measured 8.9 (Afanas'ev and Stesmans, 2000).", "The quick quench leaves defects in some films, such as molecules of water, or silicon with under four anions."], "against_photoemission": "This very pair wasn't compared. In the check's SiO₂ on monolayer MoS₂, the insulator's conduction edge over the channel's valence edge is 1.41 eV above one group's measured value. In the check's SiO₂ on multilayer MoS₂, the insulator's conduction edge over the channel's valence edge is 0.97 eV above one group's measured value. This design may miss by another amount.", "this_stack": {"electron_barrier_ev": 3.148, "hole_barrier_ev": 2.648, "r2scan_gap_at_one_k_point_ev": 2.039}, "mean_of_all_stacks": {"electron_barrier_ev": 3.211, "hole_barrier_ev": 2.586, "percent_with_a_gap": 100.0}, "partly_crystallised": false, "strongest_bragg_peak_of_the_cations": 0.192, "closest_pair_across_without_hydrogen": {"atoms": "S–O", "angstrom": 2.98}, "hydrogens_on_no_anion": 0, "oxygens_with_two_or_more_hydrogens": 0, "silicons_with_under_four_anions": 0, "quench_ps": 14.4, "structure_from_learned_potential": {"lattice_angstrom": [[11.0, 0.0, 0.0], [-5.5, 9.526, 0.0], [0.0, 0.0, 25.915]], "sites_fractional": [["Mo", 0.1687, 0.6527, 0.0545], ["S", 0.8355, 0.3193, 0.9929], ["S", 0.8348, 0.3194, 0.1118], ["Mo", 0.335, 0.9858, 0.0535], ["S", 0.0027, 0.6529, 0.9942], ["S", 0.0, 0.6525, 0.114], ["Mo", 0.168, 0.1518, 0.0533], ["S", 0.8342, 0.8181, 0.9934], ["S", 0.8348, 0.8203, 0.1132], ["Mo", 0.3359, 0.4859, 0.0549], ["S", 0.0004, 0.1513, 0.9932], ["S", 0.0007, 0.152, 0.1126], ["Mo", 0.5013, 0.8185, 0.0542], ["S", 0.1708, 0.4876, 0.9945], ["S", 0.1675, 0.485, 0.1144], ["Mo", 0.5022, 0.318, 0.0537], ["S", 0.1685, 0.9856, 0.9931], ["S", 0.1685, 0.9864, 0.1134], ["Mo", 0.6684, 0.652, 0.0543], ["S", 0.3371, 0.3203, 0.9949], ["S", 0.3348, 0.3174, 0.114], ["Mo", 0.8337, 0.9849, 0.053], ["S", 0.5023, 0.6516, 0.995], ["S", 0.5022, 0.6527, 0.115], ["Mo", 0.6668, 0.151, 0.0527], ["S", 0.3346, 0.8182, 0.9941], ["S", 0.335, 0.8205, 0.1142], ["Mo", 0.8345, 0.4862, 0.0531], ["S", 0.5005, 0.1516, 0.9931], ["S", 0.5016, 0.1518, 0.1134], ["Mo", 0.0013, 0.8196, 0.0535], ["S", 0.6682, 0.4859, 0.9936], ["S", 0.6678, 0.484, 0.1134], ["Mo", 0.0025, 0.3191, 0.0529], ["S", 0.6666, 0.9835, 0.9931], ["S", 0.6684, 0.9864, 0.1133], ["O", 0.9922, 0.3895, 0.6698], ["Ca", 0.208, 0.5654, 0.2858], ["O", 0.4258, 0.8566, 0.5441], ["O", 0.7621, 0.7507, 0.3045], ["O", 0.9878, 0.4489, 0.2537], ["Si", 0.2704, 0.9055, 0.2766], ["Si", 0.0735, 0.6474, 0.8588], ["O", 0.9921, 0.7508, 0.4655], ["O", 0.2359, 0.6252, 0.3731], ["O", 0.4847, 0.2429, 0.4243], ["O", 0.6839, 0.837, 0.2246], ["Si", 0.6578, 0.0466, 0.831], ["O", 0.7541, 0.5767, 0.4184], ["O", 0.0542, 0.0042, 0.4904], ["O", 0.9412, 0.7836, 0.6433], ["Ca", 0.4606, 0.7368, 0.6176], ["O", 0.6265, 0.2444, 0.6462], ["O", 0.7057, 0.2945, 0.4861], ["Si", 0.0591, 0.7081, 0.7482], ["O", 0.2148, 0.8903, 0.3348], ["O", 0.4175, 0.0638, 0.7029], ["O", 0.1175, 0.2952, 0.6087], ["O", 0.7236, 0.9675, 0.4541], ["Si", 0.3656, 0.9624, 0.5459], ["O", 0.9455, 0.8565, 0.229], ["O", 0.7841, 0.2245, 0.3057], ["O", 0.9234, 0.2217, 0.3922], ["O", 0.7325, 0.9396, 0.3495], ["Ca", 0.6373, 0.9859, 0.2671], ["O", 0.3163, 0.4574, 0.2543], ["O", 0.7936, 0.0449, 0.8558], ["Ca", 0.9507, 0.131, 0.4627], ["Si", 0.7147, 0.0353, 0.6017], ["Ca", 0.9085, 0.868, 0.566], ["Si", 0.8297, 0.6692, 0.6819], ["O", 0.4397, 0.9846, 0.279], ["O", 0.1848, 0.3041, 0.8889], ["Ca", 0.2047, 0.1229, 0.8582], ["Si", 0.8101, 0.2967, 0.5309], ["O", 0.0974, 0.0509, 0.6004], ["O", 0.912, 0.6123, 0.3336], ["O", 0.7857, 0.5063, 0.6645], ["O", 0.4028, 0.6475, 0.8896], ["Si", 0.0385, 0.1879, 0.7632], ["Si", 0.4755, 0.4324, 0.5555], ["O", 0.4531, 0.1121, 0.5153], ["Si", 0.2123, 0.211, 0.6084], ["O", 0.8223, 0.1779, 0.2182], ["O", 0.374, 0.0184, 0.6067], ["O", 0.7, 0.6858, 0.6982], ["Ca", 0.6756, 0.5889, 0.7877], ["O", 0.2343, 0.5132, 0.7155], ["O", 0.8013, 0.3807, 0.385], ["Ca", 0.9807, 0.2988, 0.8723], ["O", 0.8443, 0.1249, 0.6418], ["O", 0.4507, 0.5166, 0.7618], ["Ca", 0.1048, 0.7246, 0.389], ["O", 0.6368, 0.3488, 0.7729], ["Ca", 0.3835, 0.9494, 0.7744], ["O", 0.2199, 0.5903, 0.6179], ["O", 0.0363, 0.5103, 0.8896], ["O", 0.8074, 0.4031, 0.5751], ["Ca", 0.5314, 0.5329, 0.2849], ["O", 0.1044, 0.6561, 0.6958], ["O", 0.6058, 0.4024, 0.8646], ["O", 0.4603, 0.5706, 0.5579], ["O", 0.2451, 0.7687, 0.8627], ["Si", 0.7002, 0.3989, 0.6186], ["O", 0.719, 0.8006, 0.8104], ["Si", 0.1297, 0.9137, 0.4797], ["O", 0.9648, 0.33, 0.5149], ["O", 0.9902, 0.9939, 0.3148], ["Si", 0.7715, 0.5029, 0.3634], ["Si", 0.4974, 0.0824, 0.6503], ["Si", 0.0013, 0.2503, 0.6536], ["O", 0.7544, 0.7386, 0.495], ["Si", 0.8013, 0.2399, 0.3695], ["O", 0.3632, 0.6992, 0.7917], ["Ca", 0.1722, 0.9606, 0.6643], ["Ca", 0.3857, 0.2872, 0.7377], ["Si", 0.3832, 0.6525, 0.396], ["O", 0.1958, 0.7524, 0.249], ["O", 0.978, 0.7146, 0.8756], ["O", 0.1615, 0.873, 0.7516], ["Ca", 0.7028, 0.8826, 0.7249], ["O", 0.4763, 0.7407, 0.7036], ["Si", 0.6508, 0.9571, 0.4005], ["O", 0.2098, 0.0081, 0.2517], ["Si", 0.7728, 0.7652, 0.2393], ["O", 0.9775, 0.9522, 0.8628], ["O", 0.8745, 0.8442, 0.4001], ["Si", 0.5413, 0.2539, 0.4813], ["O", 0.6193, 0.4412, 0.3384], ["O", 0.5797, 0.9922, 0.6412], ["Si", 0.3879, 0.6129, 0.7431], ["O", 0.4148, 0.1498, 0.8213], ["O", 0.7187, 0.3454, 0.2278], ["O", 0.1977, 0.8911, 0.5338], ["O", 0.6484, 0.0471, 0.769], ["O", 0.3136, 0.3006, 0.5597], ["O", 0.0802, 0.1433, 0.2293], ["O", 0.3005, 0.2247, 0.659], ["O", 0.5305, 0.3935, 0.5026], ["Si", 0.8444, 0.8816, 0.3433], ["Si", 0.5778, 0.2681, 0.8276], ["Ca", 0.5037, 0.4597, 0.4142], ["O", 0.4571, 0.5932, 0.3572], ["O", 0.7051, 0.8917, 0.5846], ["Si", 0.8371, 0.3144, 0.2522], ["Si", 0.3808, 0.7497, 0.8513], ["Ca", 0.4068, 0.046, 0.3767], ["O", 0.9163, 0.021, 0.772], ["O", 0.6449, 0.0992, 0.3854], ["O", 0.726, 0.1369, 0.5556], ["O", 0.0525, 0.6116, 0.7962], ["Si", 0.8392, 0.7293, 0.4474], ["O", 0.7255, 0.6062, 0.2243], ["Si", 0.1446, 0.544, 0.6729], ["Ca", 0.8015, 0.303, 0.7389], ["Ca", 0.5672, 0.778, 0.502], ["O", 0.2378, 0.938, 0.4352], ["Ca", 0.203, 0.4776, 0.542], ["O", 0.384, 0.5906, 0.4534], ["O", 0.9717, 0.2804, 0.7838], ["O", 0.1849, 0.2115, 0.7843], ["O", 0.5809, 0.4324, 0.5994], ["O", 0.6713, 0.1972, 0.8499], ["O", 0.0499, 0.1922, 0.7006], ["Si", 0.0622, 0.0034, 0.2578], ["O", 0.5108, 0.9132, 0.8529], ["Si", 0.8536, 0.9429, 0.8288], ["Ca", 0.96, 0.6428, 0.2475], ["O", 0.4873, 0.8309, 0.4012], ["O", 0.8963, 0.6681, 0.74], ["H", 0.9988, 0.155, 0.2289], ["H", 0.2616, 0.3716, 0.2352], ["H", 0.8217, 0.1874, 0.1812], ["H", 0.7121, 0.4305, 0.2291], ["H", 0.6167, 0.4037, 0.9015], ["H", 0.2114, 0.3269, 0.9245], ["H", 0.3409, 0.5471, 0.8854], ["H", 0.9869, 0.8076, 0.869]]}, "structure_after_r2scan": {"lattice_angstrom": [[11.0, 0.0, 0.0], [-5.5, 9.526, 0.0], [0.0, 0.0, 25.915]], "sites_fractional": [["Mo", 0.1727, 0.643, 0.0542], ["S", 0.8397, 0.3092, 0.9918], ["S", 0.8396, 0.3093, 0.1112], ["Mo", 0.3393, 0.9756, 0.0534], ["S", 0.0077, 0.6447, 0.9936], ["S", 0.0044, 0.6424, 0.1142], ["Mo", 0.1724, 0.142, 0.0532], ["S", 0.8384, 0.8079, 0.9929], ["S", 0.8384, 0.8096, 0.1133], ["Mo", 0.3401, 0.476, 0.0542], ["S", 0.0049, 0.1408, 0.9925], ["S", 0.0051, 0.1421, 0.1127], ["Mo", 0.5056, 0.8082, 0.0538], ["S", 0.1752, 0.4791, 0.9939], ["S", 0.1719, 0.4746, 0.1142], ["Mo", 0.5064, 0.3081, 0.0532], ["S", 0.1725, 0.9755, 0.9927], ["S", 0.1727, 0.9763, 0.1137], ["Mo", 0.6725, 0.6419, 0.0538], ["S", 0.3405, 0.3092, 0.9935], ["S", 0.3395, 0.3078, 0.1139], ["Mo", 0.838, 0.975, 0.0528], ["S", 0.5068, 0.6419, 0.9941], ["S", 0.5066, 0.6422, 0.1147], ["Mo", 0.6718, 0.1413, 0.052], ["S", 0.3391, 0.8084, 0.9936], ["S", 0.3398, 0.8099, 0.1143], ["Mo", 0.84, 0.4768, 0.0525], ["S", 0.5046, 0.1414, 0.9923], ["S", 0.507, 0.1418, 0.1135], ["Mo", 0.0055, 0.8096, 0.0535], ["S", 0.6724, 0.476, 0.9929], ["S", 0.6728, 0.4744, 0.1133], ["Mo", 0.0071, 0.3094, 0.0523], ["S", 0.6706, 0.9731, 0.9924], ["S", 0.6724, 0.9767, 0.1133], ["O", 0.9852, 0.389, 0.672], ["Ca", 0.2373, 0.5788, 0.2822], ["O", 0.4243, 0.8575, 0.5438], ["O", 0.7739, 0.7601, 0.3029], ["O", 0.0116, 0.4614, 0.2558], ["Si", 0.2847, 0.9113, 0.2742], ["Si", 0.0631, 0.6487, 0.8594], ["O", 0.9925, 0.7506, 0.4638], ["O", 0.2418, 0.6281, 0.3706], ["O", 0.4875, 0.2461, 0.4217], ["O", 0.6993, 0.8473, 0.2226], ["Si", 0.6457, 0.0464, 0.8343], ["O", 0.7529, 0.582, 0.416], ["O", 0.0508, 0.0025, 0.4906], ["O", 0.9342, 0.7781, 0.6446], ["Ca", 0.4551, 0.7342, 0.6179], ["O", 0.6159, 0.2404, 0.6489], ["O", 0.7019, 0.2994, 0.4874], ["Si", 0.0502, 0.7057, 0.7495], ["O", 0.2244, 0.8867, 0.3321], ["O", 0.404, 0.0482, 0.7027], ["O", 0.1093, 0.2901, 0.6119], ["O", 0.7182, 0.9651, 0.4517], ["Si", 0.3642, 0.9637, 0.5448], ["O", 0.9609, 0.8673, 0.2284], ["O", 0.8022, 0.2365, 0.3061], ["O", 0.9299, 0.231, 0.3955], ["O", 0.7477, 0.953, 0.3471], ["Ca", 0.6528, 0.9974, 0.265], ["O", 0.3338, 0.4675, 0.2425], ["O", 0.7832, 0.0474, 0.8589], ["Ca", 0.9452, 0.128, 0.4645], ["Si", 0.7074, 0.033, 0.602], ["Ca", 0.9057, 0.8645, 0.5664], ["Si", 0.8205, 0.6672, 0.6836], ["O", 0.454, 0.9928, 0.2779], ["O", 0.179, 0.3204, 0.8895], ["Ca", 0.1985, 0.1355, 0.863], ["Si", 0.8008, 0.2943, 0.5328], ["O", 0.0923, 0.0471, 0.6019], ["O", 0.9173, 0.6193, 0.3324], ["O", 0.7694, 0.5026, 0.6661], ["O", 0.3846, 0.6423, 0.8914], ["Si", 0.025, 0.1868, 0.7658], ["Si", 0.4654, 0.4283, 0.5544], ["O", 0.4489, 0.1124, 0.5134], ["Si", 0.2054, 0.2071, 0.6108], ["O", 0.85, 0.1902, 0.2194], ["O", 0.3705, 0.0203, 0.6054], ["O", 0.6955, 0.6908, 0.7009], ["Ca", 0.6702, 0.5909, 0.7905], ["O", 0.224, 0.5108, 0.7198], ["O", 0.8077, 0.3896, 0.3851], ["Ca", 0.9681, 0.3021, 0.8732], ["O", 0.8352, 0.127, 0.6423], ["O", 0.4441, 0.5198, 0.765], ["Ca", 0.1096, 0.725, 0.3874], ["O", 0.6253, 0.3474, 0.775], ["Ca", 0.3705, 0.9503, 0.7777], ["O", 0.2151, 0.5867, 0.6212], ["O", 0.0228, 0.5124, 0.8915], ["O", 0.7991, 0.3984, 0.5782], ["Ca", 0.5418, 0.5348, 0.2778], ["O", 0.0992, 0.6578, 0.697], ["O", 0.5958, 0.4042, 0.8667], ["O", 0.4502, 0.5667, 0.5567], ["O", 0.2339, 0.7703, 0.8638], ["Si", 0.6884, 0.3939, 0.6203], ["O", 0.7113, 0.801, 0.8153], ["Si", 0.1283, 0.9144, 0.4783], ["O", 0.9558, 0.3256, 0.5182], ["O", 0.0054, 0.0004, 0.3151], ["Si", 0.7762, 0.5093, 0.3618], ["Si", 0.4887, 0.0766, 0.6508], ["Si", 0.9917, 0.2482, 0.6561], ["O", 0.7575, 0.7418, 0.4947], ["Si", 0.811, 0.2503, 0.37], ["O", 0.3585, 0.7056, 0.7933], ["Ca", 0.1659, 0.9544, 0.6655], ["Ca", 0.3722, 0.2905, 0.7412], ["Si", 0.3961, 0.6633, 0.3879], ["O", 0.2131, 0.762, 0.2442], ["O", 0.9637, 0.7146, 0.8725], ["O", 0.149, 0.871, 0.7537], ["Ca", 0.6904, 0.8817, 0.7288], ["O", 0.4661, 0.7371, 0.7042], ["Si", 0.6569, 0.9642, 0.3965], ["O", 0.2255, 0.0173, 0.2518], ["Si", 0.788, 0.7753, 0.238], ["O", 0.9721, 0.9621, 0.867], ["O", 0.8782, 0.8499, 0.3996], ["Si", 0.537, 0.2555, 0.4797], ["O", 0.6255, 0.446, 0.3351], ["O", 0.5721, 0.9875, 0.6416], ["Si", 0.3796, 0.6142, 0.7456], ["O", 0.4025, 0.1532, 0.8237], ["O", 0.7471, 0.3574, 0.2253], ["O", 0.1964, 0.8905, 0.532], ["O", 0.6351, 0.0453, 0.7723], ["O", 0.3036, 0.2977, 0.5615], ["O", 0.0979, 0.1542, 0.2302], ["O", 0.2931, 0.2225, 0.6617], ["O", 0.5171, 0.3901, 0.5007], ["Si", 0.856, 0.8901, 0.3421], ["Si", 0.5665, 0.2692, 0.8301], ["Ca", 0.5045, 0.4634, 0.4084], ["O", 0.4585, 0.6019, 0.3448], ["O", 0.7027, 0.8918, 0.5845], ["Si", 0.8619, 0.3263, 0.253], ["Si", 0.3696, 0.7498, 0.8536], ["Ca", 0.4119, 0.0453, 0.3758], ["O", 0.9043, 0.0205, 0.7755], ["O", 0.6539, 0.1089, 0.3835], ["O", 0.7132, 0.1328, 0.556], ["O", 0.0462, 0.609, 0.7972], ["Si", 0.8405, 0.7325, 0.4462], ["O", 0.7429, 0.6169, 0.2224], ["Si", 0.1378, 0.5426, 0.6759], ["Ca", 0.7859, 0.3, 0.7391], ["Ca", 0.5677, 0.7767, 0.5011], ["O", 0.2357, 0.9425, 0.433], ["Ca", 0.1858, 0.4641, 0.5485], ["O", 0.4162, 0.6067, 0.4436], ["O", 0.956, 0.2787, 0.7849], ["O", 0.1721, 0.2146, 0.7879], ["O", 0.5703, 0.4256, 0.5981], ["O", 0.6579, 0.1968, 0.8529], ["O", 0.0368, 0.1875, 0.7032], ["Si", 0.0779, 0.0126, 0.2577], ["O", 0.4998, 0.9132, 0.8571], ["Si", 0.8447, 0.9455, 0.8329], ["Ca", 0.9764, 0.6513, 0.2472], ["O", 0.4929, 0.8421, 0.3902], ["O", 0.8863, 0.6611, 0.7413], ["H", 0.0169, 0.1671, 0.2296], ["H", 0.273, 0.3785, 0.2262], ["H", 0.8535, 0.2012, 0.1823], ["H", 0.7301, 0.4358, 0.2287], ["H", 0.6156, 0.4119, 0.9032], ["H", 0.2031, 0.3485, 0.9249], ["H", 0.3219, 0.5422, 0.8852], ["H", 0.9787, 0.8108, 0.87]]}, "definitions": "The barrier for holes is the channel's valence edge less the insulator's, and that for electrons is the insulator's conduction edge less the channel's. By our own rule, the glass's valence edge passes over one filled level for every 20 anions, which in oxides usually puts it 0.2 to 0.7 eV under the highest, and with nitrogen can put it further. Its conduction edge passes over up to as many empty levels that are spread over fewer than ten atoms.", "run_times": ["r²SCAN and HSE06 on the channel in our DFT code, 2 runs (3 to 12 atoms): 8 to 30 s each on 16 vCPUs (AMD EPYC, Intel Xeon).", "melt, quench and vibrations of the glass with PET-MAD, 6 runs (117 atoms): 1,856 to 2,880 s each on 4 vCPUs (AMD EPYC).", "r²SCAN relaxation of the glass in our DFT code, 6 runs (117 atoms): 149 to 402 s each on 16 vCPUs (AMD EPYC).", "levels of the glass in our DFT code, once with HSE06 and twice with dielectric-dependent PBE0, 6 runs (117 atoms): 276 to 575 s each on 16 vCPUs (AMD EPYC).", "melt and quench of the film with PET-MAD, 16 runs (142 atoms): 2,393 to 6,678 s each on 4 vCPUs (AMD EPYC).", "relaxation of the sheet on the film with PET-MAD and D3, 16 runs (178 atoms): 488 to 1,239 s each on 4 vCPUs (AMD EPYC).", "r²SCAN+rVV10 relaxation of the stack in our DFT code, 16 runs (178 atoms): 70 to 119 s each on 16 vCPUs (AMD EPYC, Intel Xeon)."]}